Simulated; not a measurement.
{"formula": "Cu2ZnSnSe4", "space_group": "I-42m", "property": "relaxed structure and ground state", "method": {"name": "PBEsol", "program": "dft", "in_general": "The crystal is relaxed with density functional theory in a plane-wave PAW code, using PBEsol, a GGA functional, with spin. DFT starts from a learned potential's guess (PET-MAD or PET-OMat) where that lies near the starting structure, and from the starting structure too where the guess goes far. A few collinear magnetic orders are tried wherever a moment survives, and the relaxation keeps the starting symmetry unless such an order lowers it. All this is at 0 K, for perfectly ordered crystals, without zero-point energy, spin–orbit coupling, a Hubbard U or long-range dispersion forces."}, "structure": {"cell": {"a": 5.661, "c": 11.305}, "sites": [["Cu", "4d", 0, 0.5, 0.25], ["Zn", "2a", 0, 0, 0], ["Sn", "2b", 0, 0, 0.5], ["Se", "8i", 0.2396, 0.2396, 0.1361]], "relaxed_in": "PBEsol", "starting_structure": "a calculated one from the Materials Project", "before_relaxation": {"space_group": "I-42m", "cell": {"a": 5.758, "c": 11.521}, "sites": [["Cu", "4d", 0, 0.5, 0.25], ["Zn", "2a", 0, 0, 0], ["Sn", "2b", 0, 0, 0.5], ["Se", "8i", 0.2409, 0.2409, 0.1352]]}}, "values": {"volume_Å3_per_atom": 22.64, "density_g_per_cm3": 5.75, "formation_energy_eV_per_atom": -0.359, "band_gap_eV": 0.0, "magnetic_order": "none"}, "notes_on_the_results": {"notes": ["Relaxed Cu₂ZnSnSe₄: space group I-42m, 8 atoms in the primitive cell, 22.64 Å³ per atom, 5.75 g/cm³", "Neighbours: Cu has 4 Se at 2.38 Å [CuSe₄ tetrahedron, angles 107 to 115°]. Zn has 4 Se at 2.46 Å [ZnSe₄ tetrahedron, angles 103 to 113°]. Sn has 4 Se at 2.59 Å [SnSe₄ tetrahedron]. Se has 2 Cu at 2.38 Å, 1 Zn at 2.46 Å and 1 Sn at 2.59 Å. The shortest Cu–Zn distance is 4.00 Å and Cu–Sn 4.00 Å.", "Formation energy: −0.359 eV per atom, from fcc Cu (space group Fm-3m), hcp Zn (space group P6_3/mmc), white Sn (space group I4_1/amd; PBEsol puts this form 26 meV per atom lower than grey Sn) and trigonal Se (space group P3_121).", "Magnetism: no moments. No lower state came from starting with parallel spins.", "Band gap (PBEsol): none, as the valence and conduction bands overlap, by at least 0.05 eV. The density of states at the Fermi level, averaged over about 0.1 eV, is 0.03 per eV per atom."], "on_the_method": {"caveats": ["This is the stannite ordering. Neutron studies find the kesterite ordering, with Cu and Zn partly mixed."]}}, "run_times": {"this_calculation": ["PBEsol single point, 5 runs (8 atoms): from 5 s (200 k-points, light settings) to 29 s (200 k-points, spin-polarised, light settings) on 4 vCPUs (AMD EPYC), summing to 88 s.", "PBEsol relaxation (8 atoms, 200 k-points, 5 steps): 27 s on 4 vCPUs (AMD EPYC).", "PBEsol single point with band energies, 2 runs (8 atoms, 245 k-points): 10 s (bands at 16 k-points) and 48 s (bands at 114 k-points) on 4 vCPUs (AMD EPYC).", "PBEsol single point with band energies (8 atoms, 245 k-points, bands at 392 k-points): 18 s on 16 vCPUs (AMD EPYC).", "Together these used 16 vCPU-minutes."]}}